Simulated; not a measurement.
{"formula": "La2NiPd3Ga2", "space_group": "P3m1", "property": "surface energy and work function", "of": {"face": "(1 0 -1 1)", "terminations": ["half a plane of Ga, with La at 0.27 Å beneath it as cut", "half a plane of Ga, with La at 0.35 Å beneath it as cut"]}, "method": {"name": "r²SCAN on a slab", "program": "dft", "known_error": "In our r²SCAN tests, work functions were 0.2 eV too low on average and up to 0.7 (37 faces of 16 crystals), and five elements' mean surface energies within 21% of measurement; compounds' are untested."}, "notes": ["The slab has no spin, so any moment that Ni would take up at the face is left out.", "The surface stress is rough: in our test on one face of a metal, it went from 0.8 to 1.9 N/m with the mesh and the thickness.", "The cut leaves half of one plane on each side, and a face that ends in a whole plane can have very different values.", "The cut breaks 15.4 La–Ga (3.39 to 3.54 Å), 11.0 La–Pd (3.10 to 3.14 Å), 7.7 Pd–Ga (2.60 to 2.61 Å), 4.4 Pd–Pd (2.83 Å), 3.3 Ni–Ga (2.55 Å), 2.2 La–Ni (3.15 Å) and 2.2 Ni–Pd (2.74 Å) bonds per nm², for the two new faces together.", "The slab's two sides differ, so its energy and stress are their means, and any pair of numbers is in the order of the terminations.", "The slab is bare and stoichiometric. A learned potential (PET-OMat) chose its cut and starting positions, from which r²SCAN relaxed it, with its middle held. A reconstruction may have been missed, and no other thickness was tried."], "structure": {"cell": {"a": 4.367, "c": 9.72}, "sites": [["La", "1a", 0, 0, 0], ["La", "1b", "1/3", "2/3", 0.489], ["Ni", "1a", 0, 0, 0.2942], ["Pd", "1a", 0, 0, 0.6798], ["Pd", "1b", "1/3", "2/3", 0.185], ["Pd", "1b", "1/3", "2/3", 0.8125], ["Ga", "1c", "2/3", "1/3", 0.2562], ["Ga", "1c", "2/3", "1/3", 0.7449]], "relaxed_in": "r²SCAN", "starting_structure": "a calculated one from the Open Quantum Materials Database", "slab": {"atoms": 48, "thickness_A": 10.6, "surface_cell": {"a": 8.73, "b": 10.66, "gamma": 78.2}}}, "values": {"mean_surface_energy_J_per_m2": 1.27, "work_function_eV": [3.09, 3.21], "mean_tensile_surface_stress_averaged_over_directions_N_per_m": 1.0, "outer_atoms_move_out_from_slab_middle_A": [{"Ga": -0.22}, {"Ga": -0.28}]}, "ground_state": {"method": "r²SCAN", "program": "dft", "energy_above_hull_meV_per_atom": 46, "magnetic_order": "none"}, "notes_on_the_results": {"notes": ["Another cut of this face gives 1.26 J/m², as the mean of its two sides."]}, "run_times": {"this_property": ["The learned potential PET-OMat, first guess at the structure, which DFT may not use (8 atoms): 13 s on 4 vCPUs (AMD EPYC).", "The learned potential PET-OMat, screening and relaxations of candidate slabs, 3 runs (at most 112 atoms): from 53 s (1 face) to 4.3 min (13 faces) on 16 vCPUs, summing to 6.3 min.", "r²SCAN relaxation in a fixed cell, 6 runs (cell with vacuum): from 20 s (16 atoms, 81 k-points, 5 steps) to 4.7 min (48 atoms, 20 k-points, 5 steps) on 16 vCPUs, summing to 14 min.", "r²SCAN single point, 10 runs: from 11 s (16 atoms, 169 k-points, cell with vacuum) to 2.8 min (48 atoms, 42 k-points, cell with vacuum) on 16 vCPUs, summing to 15 min.", "r²SCAN single point (8 atoms, 1,183 k-points): 66 s on 4 vCPUs (Intel Xeon).", "Together these used 9.5 vCPU-hours.", "These runs were for 6 cuts of its faces together."]}}